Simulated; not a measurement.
{"fragment": "N", "formula": "N", "face": "Ni₂Al₃(10-11)", "about": "Part of a network of reactions for the thermal atomic layer deposition of Ni2Al3 on itself. The slab was cut from the crystal at rev-vdW-DF2's lattice (a = 4.023, c = 4.895 Å), and is 8.5 Å thick, with its lowest 56% of atoms held and Al outermost. In rev-vdW-DF2 it had the lowest surface energy of 27 endings of 9 low-index faces that aren't polar, each in its smallest cell, at chemical potentials midway between those of the film's equilibria with its two neighbouring solids. In rev-vdW-DF2's tests of this slab with Cl, CO and an adatom, a finer k-mesh than the energies' moved an energy of adsorption by up to 0.01 eV (0.9%), a wider cell (where the site was the same) by 0.01 eV (0.9%), and more held layers by 0.04 eV (2.9%), where the percentages are of those energies' mean size.", "method": "Plane-wave PAW DFT. rev-vdW-DF2 made the structures and vibrations, from starts that learned potentials proposed, and r²SCAN+rVV10, optB88-vdW and RPBE are single points on those structures. optB88-vdW is close kin to rev-vdW-DF2, so their agreement shows little, and RPBE has no dispersion, so it binds large fragments too weakly. A star marks what is adsorbed. Each fragment is alone in its cell on a clean face, where a film that grows is crowded and rough. Energies are electronic, with no zero-point energy unless they say so. The slab is Al60Ni30, with its lowest 50 atoms held, in a cell of 1.21 nm² by 22.5 Å, with a dipole correction. Its k-mesh is 2×2 shifted for structures and 3×3 for energies, which are extrapolated from a Gaussian smearing of 0.2 eV. Each energy had a search for lower electronic states. rev-vdW-DF2's also tested for a magnet, and the other methods have spin only where it found one. Free molecules and solids were relaxed in rev-vdW-DF2 too, in cells and meshes of their own, and each method has one cutoff for them and the slab. Atoms count as bonded within 1.22 times the sum of their covalent radii plus 0.1 Å, and hollows of different stacking aren't told apart. Wavenumbers are with the slab held still, so by the reduced mass the stretch of a bond to one of its atoms is too low, by up to about half where that atom is much the lighter.", "search": "The learned potential PET-MAD relaxed 32 starts, which were made by docking it at random sites. Another learned potential relaxed 48 more starts. DFT relaxed 2 of the proposed structures.", "known_errors": ["Against 9 binding energies of H, O and small molecules on Ru, Rh and Ir, derived from measurements, the mean absolute error was 0.33 eV (29% of the mean size) in rev-vdW-DF2, 0.49 (43%) in r²SCAN+rVV10, 0.33 (29%) in optB88-vdW and 0.29 (25%) in RPBE. In rev-vdW-DF2, all of them were too strong. RPBE's error is mostly that of NH₃ and two alkanes, which it binds too weakly or not at all. In rev-vdW-DF2, 7 differences between them of over 0.2 eV (0.61 on average) were 25% off, and 100% had the right sign. So rev-vdW-DF2 missed our pass mark (0.2 eV and 25%, with differences under 50% off and 85% right in sign). Trends between faces are barely tested. No measured case had a halogen, a precursor or a large ligand, or was on Mo or a compound.", "A random 75 early fragments were searched again, about three times as hard and from another seed. In rev-vdW-DF2 that found a state over 0.1 eV lower (3% of a mean formation energy) in 6 of them, by at most 0.8 eV. The larger ones among them had had about 50 to 65 starts on PET-MAD, where later ones have 112."], "formation_energy_eV": {"reaction": "NH3(g) → N* + 1.5 H2(g)", "rev-vdW-DF2": -1.27, "r²SCAN+rVV10": -1.39, "optB88-vdW": -1.42, "RPBE": -0.86, "range": "0.56 eV, 45% of their mean size (0.15 eV without RPBE)", "signs": "agree"}, "in_rev-vdW-DF2": {"bonded": "N to 4 Al", "bonds_to_the_slab_Å": {"N1–Al(s)": [1.92, 1.93, 1.98, 1.98]}, "bader_charge_e": -2.45, "work_function_eV": {"clean": 3.87, "with_it": 3.85}, "largest_move_of_a_slab_atom_Å": 0.13, "wavenumbers_cm-1": "378 460 553", "poses_and_their_eV_above_it_on_the_structures_mesh": [["N to 4 Al", 0.0], ["N to 4 Al and 1 Ni", 1.33]], "structure_Å": "N1 0.00 0.00 0.59; Al(s) -1.62 0.97 -0.02; Al(s) 1.62 -0.96 -0.02; Al(s) 0.93 1.56 -0.04; Al(s) -0.92 -1.55 -0.06"}, "run_times": ["a search for a fragment's poses with the learned potential PET-MAD (91 atoms): 65 s on 16 vCPUs (Intel Xeon).", "relaxations with a learned potential, and not DFT (91 atoms): 5 s on one shared H100.", "rev-vdW-DF2 relaxation of a slab, 3 runs (90 to 91 atoms): 31 to 74 s each on 16 vCPUs (AMD EPYC, Intel Xeon).", "rev-vdW-DF2 single point on a slab, with a search for lower electronic states, 3 runs (90 to 91 atoms): 27 to 201 s each on 16 vCPUs (AMD EPYC, Intel Xeon).", "r²SCAN+rVV10 single point on a slab, with a search for lower electronic states, 2 runs (90 to 91 atoms): 115 to 183 s each on 16 vCPUs (AMD EPYC).", "optB88-vdW single point on a slab, with a search for lower electronic states, 2 runs (90 to 91 atoms): 35 to 38 s each on 16 vCPUs (AMD EPYC).", "RPBE single point on a slab, with a search for lower electronic states, 2 runs (90 to 91 atoms): 39 to 58 s each on 16 vCPUs (AMD EPYC, Intel Xeon).", "rev-vdW-DF2 force constants of an adsorbate by finite differences in the DFT code (91 atoms): 121 s on 16 vCPUs (Intel Xeon)."]}